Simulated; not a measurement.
{"guest": "Ag", "face": "IrAl(110)", "about": "Ag in place of Al, from the face inwards. That bears on whether it gathers at the face of a growing film of IrAl, or is buried in it. The face was cut from the crystal with a = 3.01 Å, with Al and Ir outermost.", "method": "Plane-wave PAW DFT in VASP 6.6.1, with its usual datasets at 450 eV. rev-vdW-DF2 made the structures, from the proposals of the learned potential PET-MAD. RPBE, BEEF-vdW and r²SCAN+rVV10 are single points on those, with all lengths scaled to each one's own lattice. The face is an ideal one, in a small cell with no other defect, and energies are electronic unless they say otherwise. The slab is Al24Ir24, 10.8 Å thick with its lowest 16 atoms held, in a cell of 0.51 nm² by 24.1 Å. Its k-mesh is 3×3 for structures and 5×5 for energies, which are extrapolated from a Gaussian smearing of 0.2 eV, and have a dipole correction. The slab's runs have no spin, and each state was tested for a magnet from one start in rev-vdW-DF2. Against rev-vdW-DF2's, lengths are +0.8% in RPBE, +0.5% in BEEF-vdW, -0.5% in r²SCAN+rVV10. The guest is counted from solid Ag, and the atom that it replaces from solid Al, which needn't be in equilibrium with this compound.", "search": "One Al atom was replaced in each of 3 of its planes. At each site, PET-MAD relaxed 32 starts up to 1.5 Å off the site, and DFT the lowest one or two that stayed within 2.4 Å of it and left the other atoms on theirs. Any structure in which whole planes of the film had slid was set aside, even if lower, since these values are for the unfaulted film. The guest may be lower between the atoms, on top of the face, or where a neighbour has filled the site, none of which is sought here, and nor is any barrier.", "known_errors": ["Our check against measurements, mostly quoted ones, had only lone atoms in pure metals, with no halogen and only two on a lattice site. It added the interstitials' zero-point energies. For the deepest H's energy against the enthalpy of solution in the bulk, in 14 cases (H), rev-vdW-DF2 was off by a mean 0.11 eV (24% of their mean size), and by 21% in the changes between them, which met our mark. The first figure is 42% in RPBE, 52% in BEEF-vdW and 23% in r²SCAN+rVV10. For the face's state against the deepest, beside the enthalpy of segregation, in 15 cases (C, S, Si and H), rev-vdW-DF2 was off by a mean 0.29 eV (23% of their mean size), and by 56% in the changes between them, which missed our mark. The first figure is 25% in RPBE, 25% in BEEF-vdW and 30% in r²SCAN+rVV10. Those on a lattice site were off by 0.70 eV (50%) and 0.75 eV (79%), against measurements that we had marked beforehand as weak.", "In random samples, the differences between a case's states and tops moved by a mean 0.01 eV (1% of their mean size) and at most 0.10 eV, in 174 cases, with two more k-points each way in rev-vdW-DF2. Lone atoms' formation energies then moved by a mean 0.01 eV (1% of their mean size) and at most 0.14 eV, in 171 cases. The Bader charges' grid wasn't tested.", "Our DFT code, a second code with its own datasets, differed on the energies between states and tops by a mean 0.02 eV (1% of their mean size) and at most 0.14 eV, in 122 cases, and in r²SCAN+rVV10 by a mean 0.02 eV (1% of their mean size) and at most 0.15 eV, in 122 cases. It didn't repeat the formation energies.", "On lattice sites, a larger slab moved those differences in rev-vdW-DF2 by a mean 0.11 eV (13% of their mean size) and at most 0.53 eV, in 18 cases, and the formation energies by a mean 0.09 eV (5% of their mean size) and at most 0.59 eV, in 20 cases.", "Between the atoms, a larger slab moved those differences in rev-vdW-DF2 by a mean 0.08 eV (4% of their mean size) and at most 0.37 eV, in 9 cases, and the formation energies by a mean 0.05 eV (4% of their mean size) and at most 0.20 eV, in 9 cases.", "With three times the starts, on the same potential, 1 of 119 states and 1 of 15 tops were new or over 0.05 eV lower."], "sites": [{"site_under_the_outermost_atoms_Å": 0.0, "the_guest_lies": "in the site", "formation_energy_eV": {"rev-vdW-DF2": 2.2, "RPBE": 2.07, "BEEF-vdW": 2.08, "r²SCAN+rVV10": 2.43, "range": "0.36 eV, 16% of their mean size", "signs": "agree"}, "energy_over_that_at_4.4_Å_eV": {"rev-vdW-DF2": -1.13, "RPBE": -1.32, "BEEF-vdW": -1.32, "r²SCAN+rVV10": -1.27, "range": "0.19 eV, 15% of their mean size", "signs": "agree"}, "in_rev-vdW-DF2": {"move_off_the_site_Å": 0.38, "height_over_the_clean_face's_outermost_atoms_Å": 0.38, "nearest_neighbours_Å": {"Ir": [2.76, 2.76, 2.76, 2.76, 3.1, 3.1], "Al": [2.97, 2.97]}, "bader_charge_e": 0.0, "largest_move_of_a_film_atom_Å": 0.09, "it_and_its_neighbours_Å": "Ag 0.00 0.00 0.38; Ir 0.03 2.68 -0.27; Ir 2.52 0.92 -0.27; Ir -0.03 -2.68 -0.27; Ir -2.52 -0.92 -0.27; Al 2.40 -1.70 -0.03; Al -2.40 1.70 -0.03; Ir 1.22 -0.87 -2.33; Ir -1.22 0.86 -2.33"}}, {"site_under_the_outermost_atoms_Å": 2.2, "the_guest_lies": "in the site", "formation_energy_eV": {"rev-vdW-DF2": 3.59, "RPBE": 3.63, "BEEF-vdW": 3.66, "r²SCAN+rVV10": 3.98, "range": "0.39 eV, 10% of their mean size", "signs": "agree"}, "energy_over_that_at_4.4_Å_eV": {"rev-vdW-DF2": 0.26, "RPBE": 0.24, "BEEF-vdW": 0.26, "r²SCAN+rVV10": 0.28, "range": "0.04 eV, 15% of their mean size", "signs": "agree"}, "in_rev-vdW-DF2": {"move_off_the_site_Å": 0.01, "height_over_the_clean_face's_outermost_atoms_Å": -2.24, "nearest_neighbours_Å": {"Ir": [2.64, 2.64, 2.67, 2.67, 2.67, 2.67, 2.71, 2.71], "Al": [2.98, 2.98, 2.99, 2.99, 3.05, 3.06]}, "bader_charge_e": 0.01, "largest_move_of_a_film_atom_Å": 0.15, "it_and_its_neighbours_Å": "Ag 0.00 0.00 -2.24; Ir -1.30 0.92 -0.14; Ir 1.30 -0.92 -0.14; Ir 0.00 -2.67 -2.31; Ir -2.52 -0.89 -2.31; Ir 2.52 0.89 -2.31; Ir 0.00 2.67 -2.31; Ir 1.26 -0.89 -4.47; Ir -1.26 0.89 -4.47; Al -2.43 1.72 -2.22; Al 2.43 -1.72 -2.22; Al -1.22 -1.72 -4.35; Al 1.22 1.72 -4.35; Al 1.21 1.72 -0.02; Al -1.21 -1.72 -0.02"}}, {"site_under_the_outermost_atoms_Å": 4.4, "the_guest_lies": "in the site", "formation_energy_eV": {"rev-vdW-DF2": 3.33, "RPBE": 3.39, "BEEF-vdW": 3.4, "r²SCAN+rVV10": 3.7, "range": "0.37 eV, 11% of their mean size", "signs": "agree"}, "in_rev-vdW-DF2": {"move_off_the_site_Å": 0.01, "height_over_the_clean_face's_outermost_atoms_Å": -4.39, "nearest_neighbours_Å": {"Ir": [2.68, 2.68, 2.69, 2.69, 2.69, 2.69, 2.69, 2.69], "Al": [2.96, 2.96, 2.98, 2.98, 3.01, 3.02]}, "bader_charge_e": -0.01, "largest_move_of_a_film_atom_Å": 0.14, "it_and_its_neighbours_Å": "Ag 0.00 0.00 -4.39; Ir -1.27 0.90 -2.21; Ir 1.27 -0.90 -2.21; Ir -2.53 -0.91 -4.39; Ir -0.01 -2.69 -4.39; Ir 0.01 2.69 -4.39; Ir 2.53 0.91 -4.39; Ir 1.27 -0.89 -6.59; Ir -1.26 0.89 -6.59; Al 2.42 -1.71 -4.36; Al -2.42 1.71 -4.36; Al -1.22 -1.72 -6.50; Al 1.22 1.72 -6.50; Al -1.21 -1.72 -2.23; Al 1.21 1.72 -2.23"}}], "run_times": ["rev-vdW-DF2 single points on a crystal at several volumes in VASP, 3 runs (1 to 2 atoms): 347 to 395 s each on 16 vCPUs (AMD EPYC).", "RPBE single points on a crystal at several volumes in VASP, 3 runs (1 to 2 atoms): 19 to 27 s each on 16 vCPUs (AMD EPYC).", "BEEF-vdW single points on a crystal at several volumes in VASP, 3 runs (1 to 2 atoms): 347 to 438 s each on 16 vCPUs (AMD EPYC).", "r²SCAN+rVV10 single points on a crystal at several volumes in VASP, 3 runs (1 to 2 atoms): 100 to 118 s each on 16 vCPUs (AMD EPYC).", "a search with the learned potential PET-MAD, 4 runs (48 atoms): 40 to 47 s each on 16 vCPUs (AMD EPYC).", "rev-vdW-DF2 relaxation of a slab in VASP, with the learned potential PET-MAD choosing the steps, 5 runs (48 atoms): 317 to 588 s each on 16 vCPUs (AMD EPYC, Intel Xeon).", "rev-vdW-DF2 single point on a slab in VASP, with Bader's charges by critic2, 4 runs (48 atoms): 299 to 411 s each on 16 vCPUs (AMD EPYC, Intel Xeon).", "RPBE, BEEF-vdW and r²SCAN+rVV10 single points on a slab in VASP, 4 runs (48 atoms): 1,063 to 1,588 s each on 16 vCPUs (AMD EPYC).", "rev-vdW-DF2 test for spin in VASP, 4 runs (48 atoms): 573 to 925 s each on 16 vCPUs (AMD EPYC)."]}